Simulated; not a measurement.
{"formula": "Fr2LiTlF6", "space_group": "Fm-3m", "property": "relaxed structure and formation energy", "method": {"name": "r²SCAN", "program": "our DFT code", "known_error": "On oxides and halides in our tests, it missed measured formation enthalpies by 0.07 eV per atom and volumes by 1% on average."}, "notes": ["A learned potential took the relaxation's first steps, and DFT finished it. No distortion of lower symmetry was looked for, except any that an order of spins or orbitals brings, so the crystal may be unstable against one.", "The values with spin–orbit coupling rest on a further run, with no atom moved. All the others leave it out. In our tests on six compounds, our DFT code and VASP differed by 0.01 eV per atom on average in the coupling's effect on the formation energy.", "The hull is built from a list of measured and predicted phases of these elements, in the same method. Most of those were relaxed by a learned potential and then loosely by DFT, which in a few left the potential's cell as it was.", "The formation energy is relative to bcc Fr (a calculated form, as the solid has never been made), bcc Li, hcp Tl and F₂ molecules.", "Our list of phases has no other structure of this formula, so none was compared.", "Nearly all the compounds of Fr from which the hull is built are copies of like elements' compounds, so a missing competing phase is likelier than usual.", "Francium has no stable isotope, so this crystal is radioactive.", "The gap of a halide in r²SCAN is typically 25 to 35% too narrow, by our tests.", "With spin–orbit coupling a gap in r²SCAN is usually too narrow, so it needn't be nearer the real one than the gap without."], "values": {"formation_energy_eV_per_atom": -2.624, "energy_above_hull_meV_per_atom": 22, "band_gap_eV": 3.95, "gap_is_direct": true, "least_direct_gap_eV": 3.95, "density_g_per_cm3": 7.24, "volume_Å3_per_atom": 17.7, "magnetic_order": "none", "formation_energy_with_spin_orbit_eV_per_atom": -2.611, "band_gap_with_spin_orbit_eV": 3.42, "least_direct_gap_with_spin_orbit_eV": 3.42, "dimensions_of_bonding": 3, "is_polar": false, "nearest_neighbours_Å": {"Tl–F": 2.2, "Li–F": 2.26, "Fr–F": 3.15}, "neighbours": {"Fr": "12 F at 3.15 Å [FrF₁₂ cuboctahedron]", "Li": "6 F at 2.26 Å [LiF₆ octahedron]", "Tl": "6 F at 2.20 Å [TlF₆ octahedron]", "F": "1 Tl at 2.20 Å, 1 Li at 2.26 Å and 4 Fr at 3.15 Å"}, "shortest_distances_of_other_pairs_Å": {"Fr–Li": 3.86, "Fr–Tl": 3.86}, "lowest_mixture_of_other_formulas": [{"formula": "Fr2TlF5", "space_group": "P4/mmm", "share_of_atoms": 0.8, "formation_energy_eV_per_atom": -2.514, "structure_is_by_analogy": true}, {"formula": "LiF", "space_group": "Fm-3m", "share_of_atoms": 0.2, "formation_energy_eV_per_atom": -3.171, "structure_is_from": "the Materials Project"}], "energy_above_that_mixture_meV_per_atom": 22}, "structure": {"cell": {"a": 8.912}, "sites": [["Fr", "8c", 0.25, 0.25, 0.25], ["Li", "4a", 0, 0, 0], ["Tl", "4b", 0.5, 0.5, 0.5], ["F", "24e", 0.2531, 0, 0]], "relaxed_in": "r²SCAN", "before_relaxation": {"source": "a guess, made by putting other elements into another crystal's structure, with its cell estimated from like compounds, by learned potentials and a fit to DFT's volumes", "space_group": "Fm-3m", "cell": {"a": 8.913}, "sites": [["Fr", "8c", 0.25, 0.25, 0.25], ["Li", "4a", 0, 0, 0], ["Tl", "4b", 0.5, 0.5, 0.5], ["F", "24e", 0.2502, 0, 0]]}}, "notes_on_the_results": {"notes": ["Through its 6 F, Li shares corners with 6 Tl. Through its 6 F, Tl shares corners with 6 Li. That count leaves out Fr.", "The relaxed crystal is itself among the listed phases, one built by analogy with a form of Cs₂LiTlF₆.", "No moments survive from a start with parallel spins.", "The band gap is direct, at Γ."]}, "run_times": {"relaxation_and_ground_state": ["The learned potential PET-MAD, first guess at the structure, which DFT may not use (10 atoms): 10 s on 4 vCPUs (Intel Xeon).", "Our DFT code, r²SCAN single point, 3 runs (10 atoms): from 5 s (6×6×6 k-mesh) to 22 s (4×4×4 k-mesh, spin-polarised) on 4 vCPUs, summing to 32 s.", "Our DFT code, r²SCAN relaxation (10 atoms, 4×4×4 k-mesh, 5 steps): 26 s on 4 vCPUs (Intel Xeon).", "Our DFT code, r²SCAN single point with band energies, 2 runs (10 atoms, 4×4×4 k-mesh): 5 s (bands at 2 k-points) and 14 s (bands at 32 k-points) on 4 vCPUs (Intel Xeon).", "Our DFT code, r²SCAN+SOC single point with band energies (10 atoms, 4×4×4 k-mesh, bands at 6 k-points): 39 s on 4 vCPUs (Intel Xeon).", "Our DFT code, r²SCAN+SOC single point with band energies (10 atoms, 4×4×4 k-mesh, with a search for the band edges over many further k-points): 34 s on 16 vCPUs (Intel Xeon).", "Together these used 17 vCPU-minutes."]}}